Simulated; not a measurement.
{"formula": "Y3ZrCu4", "space_group": "P4/mmm", "property": "Bader charges", "method": {"name": "r²SCAN, with Bader's analysis of the density", "program": "our DFT code", "known_error": "In our tests on over 100 crystals, our DFT code's and VASP's mean charges of an element differed by 0.01 e in the median, and by about 0.3 e at most, in perchlorates, where our DFT code's match a calculation with all the electrons."}, "notes": ["Sites are numbered by element in the order of the structure's list, and are given only where an element's atoms differ by 0.05 e or more.", "A Bader charge is not an oxidation state: in a salt it's usually smaller, and in an alloy it also counts how the atoms share the space.", "Our own script averages the atoms' charges, and gives any maximum of the density on a bond between two like atoms of a non-metal or metalloid to those atoms.", "Electrons between the atoms, as in an electride, count as an atom's unless the density has a maximum there."], "caution": "The crystal's structure or ground state is in some doubt; see the notes after the results.", "values": {"mean_charges_e": {"Y": 1.5, "Zr": 1.33, "Cu": -1.46}, "charges_of_unlike_sites_e": {"Cu1": -1.54, "Cu2": -1.38}, "mean_basin_volumes_Å3": {"Y": 16.7, "Zr": 15.9, "Cu": 23.2}}, "structure": {"cell": {"a": 3.407, "c": 13.689}, "sites": [["Y", "1a", 0, 0, 0], ["Y", "2g", 0, 0, 0.2558], ["Zr", "1b", 0, 0, 0.5], ["Cu", "2h", 0.5, 0.5, 0.1259], ["Cu", "2h", 0.5, 0.5, 0.3967]], "relaxed_in": "r²SCAN", "starting_structure": "a calculated one from the Alexandria database"}, "ground_state": {"method": "r²SCAN", "program": "our DFT code", "energy_above_hull_meV_per_atom": 41, "magnetic_order": "ferromagnetic", "kind_of_order_is_decided_in_this_method": false}, "notes_on_the_results": {"notes": ["The remaining notes are on the crystal's structure and ground state.", "The magnetic order is undecided, since the lowest states are too close to rank with confidence. DFT often gives a metal weak moments that the real one lacks, so this one's may not be real."]}, "run_times": {"this_property": ["Our DFT code, r²SCAN single point with Bader charges (8 atoms, 576 k-points, spin-polarised): 99 s on 4 vCPUs (AMD EPYC)."]}}